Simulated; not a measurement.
{"step": "Ni(CH2CHCH2)* → Ni(CH2CHCH)* + H*", "face": "Ni(111)", "about": "Part of a network of reactions for the thermal atomic layer deposition of Ni on itself. The slab was cut from the crystal at rev-vdW-DF2's lattice (a = 3.497 Å), and is 6.1 Å thick, with its lowest 50% of atoms held. It's a magnet in rev-vdW-DF2, with up to 0.7 μB on an atom, and the learned potentials that proposed its structures take no spin. In rev-vdW-DF2's tests of this slab with Cl, CO and an adatom, a finer k-mesh than the energies' moved an energy of adsorption by up to 0.01 eV (0.8%), a wider cell (where the site was the same) by 0.007 eV (0.4%), and more held layers by 0.01 eV (0.6%), where the percentages are of those energies' mean size. r²SCAN+rVV10 makes the clean slab a stronger magnet than rev-vdW-DF2 does (0.81 μB an atom against 0.65), and can stand apart on it: counted from CH₄ and H₂, it puts a C atom 0.48 eV higher, against at most 0.13 on the pure metals without spin.", "method": "Plane-wave PAW DFT in our DFT code. rev-vdW-DF2 made the structures and vibrations, from starts that learned potentials proposed, and r²SCAN+rVV10, optB88-vdW and RPBE are single points on those structures. optB88-vdW is close kin to rev-vdW-DF2, so their agreement shows little, and RPBE has no dispersion, so it binds large fragments too weakly. A star marks what is adsorbed. Each fragment is alone in its cell on a clean face, where a film that grows is crowded and rough. Energies are electronic, with no zero-point energy unless they say so. The slab is Ni64, with its lowest 32 atoms held, in a cell of 0.85 nm² by 22.5 Å, with a dipole correction. Its k-mesh is 2×2 shifted for structures and 3×3 shifted for energies, which are extrapolated from a Gaussian smearing of 0.2 eV. Each energy had a search for lower electronic states. rev-vdW-DF2's also tested for a magnet, and the other methods have spin only where it found one. Wavenumbers are with the slab held still, so by the reduced mass the stretch of a bond to one of its atoms is too low, by up to about half where that atom is much the lighter. Reactants and products are each at their lowest found, and apart, from runs that aren't among those timed here. Atoms count as bonded within 1.22 times the sum of their covalent radii plus 0.1 Å, and hollows of different stacking aren't told apart.", "search": "The learned potential PET-MAD began 18 scans and 40 guesses with the bonds half made, and refined the lowest, which it also tried at 24 other places. Another learned potential climbed from 32 copies of the lowest tops. DFT tried 3 of the lowest paths, and a lower one may exist. Moves between sites and conformers are taken to be faster than the step. One calculator jumped between all these structures, which is the likely cause of any warning on its trajectory's energy.", "known_errors": ["Against 15 barriers of small molecules on Ru, Rh, Ir and NiAl, derived from measurements (three are those of functionals that match molecular beams, one of them RPBE), the mean absolute error was 0.41 eV (46% of the mean size) in rev-vdW-DF2, 0.50 (55%) in r²SCAN+rVV10, 0.35 (39%) in optB88-vdW and 0.16 (18%) in RPBE. On average rev-vdW-DF2 put the 7 from the gas 0.56 eV (77%) too low, the 5 splittings on the surface 0.29 eV (31%) too low and the 3 recombinations 0.28 eV (22%) too high. In rev-vdW-DF2, 29 differences between them of over 0.2 eV (0.87 on average) were 58% off, and 86% had the right sign. So rev-vdW-DF2 missed our pass mark (0.2 eV and 25%, with differences under 50% off and 85% right in sign). RPBE met it. Trends between faces are barely tested. No measured case had a halogen, a precursor or a large ligand, or was on Mo or a silicide.", "In all 26 whole reactions that were checked against tabulated enthalpies (of metal halides, carbonyls and RuO₄), all four methods put the way from the gaseous precursor to the film too far uphill, by a mean 1.6 to 1.9 eV a molecule (47% to 57% of the mean size). Their spread doesn't show this error, and how it's shared among the steps is unknown.", "A random 162 steps were searched again on PET-MAD alone, about three times as hard and from another seed. In rev-vdW-DF2 its top was over 0.1 eV lower (about 14% of a typical barrier) in 24, and that much higher in 11. Only 10 of the lower ones were converged saddles that lead to the products, and those were at most 0.5 eV lower.", "As a test of the program alone, VASP made r²SCAN+rVV10 single points on the same structures for 1099 steps of smaller fragments without spin. Its barriers differed from our DFT code's by a mean 0.004 eV (0.6% of their mean size), and by at most 0.03."], "outcome": "The top is a saddle that was converged on DFT's forces, with a negative curvature along its mode. DFT relaxations from its two sides gave the structures before and after it. Those could stop at 0.05 eV/Å, so either may be a shelf and no true minimum.", "top_above_the_reactants_eV": {"rev-vdW-DF2": 0.57, "r²SCAN+rVV10": 0.5, "optB88-vdW": 0.74, "RPBE": 1.08, "range": "0.58 eV, 80% of their mean size (0.24 eV without RPBE)"}, "reaction_energy_eV": {"rev-vdW-DF2": -0.08, "r²SCAN+rVV10": -0.18, "optB88-vdW": 0.13, "RPBE": 0.66, "range": "0.84 eV, 320% of their mean size (0.31 eV without RPBE)", "signs": "differ"}, "rates": {"about": "By transition-state theory, at kT/h over the highest in free energy of the top and the two sides, with no tunnelling, diffusion or count of equivalent paths. Where two fragments meet, a constant is per site, and is to be multiplied by both coverages. The adsorbate's atoms vibrate harmonically on a rigid slab, with imaginary modes and those under 50 cm⁻¹ raised to that, which understates the entropy of what is loosely bound.", "°C": [200, 300, 400], "forward": {"rev-vdW-DF2_zero_point_change_to_the_top_eV": -0.2, "rev-vdW-DF2_prefactor_over_the_top_at_300_°C_per_s": "5.4e+11", "log10_rate_constant_per_s": {"rev-vdW-DF2": [7.7, 8.5, 9.0], "r²SCAN+rVV10": [8.5, 9.1, 9.5], "optB88-vdW": [6.0, 7.0, 7.8], "RPBE": [2.3, 4.0, 5.2], "range": [6.2, 5.1, 4.3], "range_without_RPBE": [2.5, 2.1, 1.7]}}, "backward": {"rev-vdW-DF2_zero_point_change_to_the_top_eV": 0.0, "rev-vdW-DF2_prefactor_over_the_top_at_300_°C_per_s": "2.0e+13", "log10_rate_constant_per_s": {"rev-vdW-DF2": [6.2, 7.5, 8.4], "r²SCAN+rVV10": [6.0, 7.3, 8.2], "optB88-vdW": [6.8, 8.0, 8.8], "RPBE": [8.7, 9.6, 10.2], "range": [2.7, 2.3, 2.0], "range_without_RPBE": [0.8, 0.7, 0.6]}}}, "in_rev-vdW-DF2": {"apart": {"Ni(CH2CHCH2)*": "Ni to 3 Ni", "Ni(CH2CHCH)*": "Ni to 3 Ni; C to 2 Ni (×2); C to 1 Ni; H to 1 Ni", "H*": "H to 3 Ni"}, "along_the_path": {"before": {"eV_against_the_top_on_the_structures_mesh": -0.46, "parting_C2–H4_Å": 1.13, "bonded": "Ni to 3 Ni; C to 3 Ni"}, "top": {"eV_against_the_top_on_the_structures_mesh": 0.0, "parting_C2–H4_Å": 1.64, "bonded": "Ni to 3 Ni; C to 3 Ni; H to 1 Ni (×2)"}, "after": {"eV_against_the_top_on_the_structures_mesh": -0.57, "parting_C2–H4_Å": 2.62, "bonded": "Ni to 3 Ni; C to 3 Ni; H to 1 Ni; H to 3 Ni"}}, "at_the_top": {"bonds_to_the_slab_Å": {"Ni1–Ni(s)": [2.29, 2.31, 2.44], "C2–Ni(s)": [1.92, 2.03, 2.06], "H3–Ni(s)": [1.78], "H4–Ni(s)": [1.51]}, "own_bonds_Å": {"C2–H3": 1.16, "Ni1–C5": 2.03, "C2–C5": 1.48, "C5–H6": 1.1, "Ni1–C7": 1.98, "C5–C7": 1.41, "C7–H8": 1.09, "C7–H9": 1.09}, "bader_charge_e": -0.23, "bader_charges_e": {"Ni1": 0.23, "C2": -0.35, "H3": 0.02, "H4": -0.05, "C5": -0.08, "H6": 0.05, "C7": -0.13, "H8": 0.05, "H9": 0.03}, "work_function_eV": {"clean": 5.33, "with_it": 4.47}, "d_band_centre_of_the_bonded_atoms_when_clean_eV": -1.46, "moment_of_the_cell_μB": {"clean": 41.45, "with_it": 40.67}, "largest_move_of_a_slab_atom_Å": 0.11, "wavenumbers_cm-1": "868i 85 102 112 190 199 269 318 385 414 450 565 662 816 841 880 938 1058 1199 1248 1351 1440 1784 2385 2999 3007 3095", "structure_Å": "Ni1 0.00 0.00 1.83; C2 1.36 -2.42 1.46; H3 1.40 -3.53 1.78; H4 2.99 -2.22 1.43; C5 0.84 -1.67 2.61; H6 0.10 -2.21 3.21; C7 1.39 -0.48 3.16; H8 2.35 -0.10 2.80; H9 1.09 -0.18 4.16; Ni(s) 1.26 0.46 -0.03; Ni(s) 0.01 -1.74 0.11; Ni(s) -1.29 0.43 -0.04; Ni(s) 2.51 -1.73 0.09; Ni(s) 1.21 -3.91 0.05"}}, "run_times": ["a search for a fragment's poses with the learned potential PET-MAD (73 atoms): 407 s on 16 vCPUs (AMD EPYC).", "a search for a step's saddles with the learned potential PET-MAD (73 atoms): 1,084 s on 16 vCPUs (Intel Xeon).", "rev-vdW-DF2 search for a saddle and its ends in our DFT code, with the learned potential PET-MAD choosing the steps (73 atoms): 1,270 s on 16 vCPUs (Intel Xeon).", "rev-vdW-DF2 relaxation of a slab in our DFT code (64 atoms): 78 s on 16 vCPUs (AMD EPYC).", "rev-vdW-DF2 single point on a slab in our DFT code, with a search for lower electronic states, 3 runs (64 to 73 atoms): 145 to 486 s each on 16 vCPUs (AMD EPYC, Intel Xeon).", "r²SCAN+rVV10 single point on a slab in our DFT code, with a search for lower electronic states, 2 runs (64 to 73 atoms): 533 to 550 s each on 16 vCPUs (AMD EPYC, Intel Xeon).", "optB88-vdW single point on a slab in our DFT code, with a search for lower electronic states, 2 runs (64 to 73 atoms): 158 to 324 s each on 16 vCPUs (AMD EPYC, Intel Xeon).", "RPBE single point on a slab in our DFT code, with a search for lower electronic states, 2 runs (64 to 73 atoms): 142 to 316 s each on 16 vCPUs (AMD EPYC, Intel Xeon).", "searches for saddles and their ends with a learned potential, and not DFT (73 atoms): 17 s on one shared H100.", "rev-vdW-DF2 force constants of an adsorbate by finite differences in our DFT code, 2 runs (73 atoms): 471 to 499 s each on 16 vCPUs (AMD EPYC)."]}